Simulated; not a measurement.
{"formula": "Ag2W2O7", "space_group": "P-1", "property": "point defect", "of": {"defect": "Sr on Ag's site", "site": ["Ag", "2i", 0.2237, 0.835, 0.539]}, "method": {"name": "HSE06 supercell at one k-point, with the atoms held where r²SCAN left them after a search in PBEsol, and corrected for its size", "program": "VASP 6.6.1, with our DFT code for the band gap and the permittivities, and pydefect 0.10.1 for the correction"}, "notes": ["Charges from +1 to −1 were calculated, in a supercell of 88 atoms whose images lie 10.1 Å apart. There, at one mean-value k-point, away from Γ, VASP relaxed eleven defect structures with PBEsol, and then, with r²SCAN, the best at each charge that the defect held. A relaxation stops, often at its first step in the second functional, once it is predicted to gain under 4 meV more in the first or 8 meV in the second, and that gain is counted. One that runs out of steps may have up to 50 meV left. The size correction (after Kumagai and Oba) uses a static permittivity of 10 to 21 by axis. Of two sites it is on the one that is lowest at a charge of +1, by 0.07 eV in PBEsol. Its other charges were started only there, and on another site its levels may differ.", "Only the nearest neighbours are listed, so longer bonds may be left out.", "A shallow level's depth isn't the hybrid's own, since the model takes its mass and permittivity from the study in r²SCAN. In such a compound of W, HSE06's gap may be too wide as well as too narrow, and the levels' depths err with it.", "The remaining notes are on the crystal's structure and ground state.", "r²SCAN puts Cu's and Ag's filled d levels too high, so such a compound's gap is typically 0.8 to 1.5 eV too narrow, and can close."], "caution": "Some of these results are doubtful; see the notes after them.", "structure": {"cell": {"a": 6.014, "b": 7.084, "c": 7.605, "alpha": 72.55, "beta": 85.53, "gamma": 76.52}, "sites": [["Ag", "2i", 0.2212, 0.2132, 0.2452], ["Ag", "2i", 0.2237, 0.835, 0.539], ["W", "2i", 0.2321, 0.2465, 0.7239], ["W", "2i", 0.2254, 0.7906, 0.046], ["O", "2i", 0.0733, 0.7865, 0.2954], ["O", "2i", 0.1075, 0.1426, 1.0018], ["O", "2i", 0.1654, 0.5052, 0.6983], ["O", "2i", 0.2771, 0.5361, 0.0686], ["O", "2i", 0.2987, 0.9016, 0.8046], ["O", "2i", 0.3424, 0.2271, 0.5051], ["O", "2i", 0.482, 0.816, 0.1536]], "relaxed_in": "r²SCAN", "starting_structure": "a measured one from the Crystallography Open Database"}, "values": {"host_band_gap_eV": 2.86, "stable_charges": [1, 0], "further_charges_may_be_stable": true, "transition_levels": [{"charges": "+1/0", "above_valence_band_eV": 2.79, "below_conduction_band_eV": 0.07, "kind": "shallow donor"}]}, "ground_state": {"method": "r²SCAN", "program": "our DFT code", "energy_above_hull_meV_per_atom": 0, "magnetic_order": "none"}, "notes_on_the_results": {"notes": ["VASP then ran HSE06 on two of the defect's structures and on the perfect cell, with the atoms held. Those are the states that were stable in r²SCAN or might become so, and the hybrid hasn't tested any other charge. The valence-band top is the perfect cell's highest level, moved by r²SCAN's step from its k-point to the true top, and the gap of 2.9 eV is HSE06's by our DFT code. These values leave out spin–orbit coupling, which narrows the ground state's gap by 0.03 eV.", "As the Fermi level rises through the gap, the defect's charge goes from +1 to 0. (+1/0) is shallow: no deeper state of its electron was found, and a hydrogen-like model with a calculated band mass of 0.94 free-electron masses binds it by roughly 0.072 eV. No negative state was found to be stable in the gap (but no starting structure put a second electron into the first one's distortion).", "Counting from the valence-band top, the study from r²SCAN's energies, in the same gap, has (+1/0) at 2.64 eV. That study's energy at a charge of 0 isn't plain r²SCAN's, whose self-interaction tends to spread a carrier. The trapped electron's energy is taken from its orbital, as calculated in the same structure without that carrier. Not all of that study's levels are settled.", "At a charge of +1, it has 6 O at 2.40 to 2.80 Å, where Ag had 4 O at 2.27 to 2.56 Å, and lies 0.4 Å off the site.", "At a charge of −1 the extra electrons spread widely from each of the search's usual starting structures that settled in PBEsol, whose conduction band lies too low. So four distorted starting structures were relaxed again at a k-point where that band lies 0.27 eV higher. None gave a settled structure with those electrons localised in the gap. A DX centre isn't ruled out.", "The remaining notes are on the crystal's structure and ground state.", "The crystal's relaxation moved far from the starting structure."], "on_the_method": {"known_error": "Twenty donors' levels were 0.13 eV from measured ones on average, but the eight deeper than 0.1 eV were 0.3 off and the worst 1.2."}}, "run_times": {"this_property": ["Our DFT code, r²SCAN single point (22 atoms, 36 k-points): 13 s on 4 vCPUs (Intel Xeon 6975P-C).", "Our DFT code, HSE06 single point with band energies (22 atoms, 36 k-points, bands at 1 k-point): 2.8 min on 16 vCPUs (AMD EPYC).", "Our DFT code, r²SCAN single point with band energies (22 atoms, 72 k-points, bands at 4 k-points): 19 s on 4 vCPUs (AMD EPYC 9R45).", "Our DFT code, r²SCAN DFPT Γ-point phonons, permittivity and Born charges with their ground state (22 atoms, 60 k-points, further k-points of its own for the field's response): 10 s on one H100 GPU.", "pydefect, finite-size charge corrections, 14 runs: 2 to 5 s each on 4 vCPUs, summing to 36 s.", "Its runs, timed or not, include those on the perfect crystal, and the semilocal search for the defect's structures."]}}